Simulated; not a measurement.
{"formula": "Dy3CuGeSe7", "space_group": "P6_3", "property": "point defect", "of": {"defect": "Gd on Dy's site"}, "method": {"name": "HSE06 supercell at one k-point, with the atoms held where r²SCAN left them after a search in PBEsol, and corrected for its size, with the 4f electrons of Gd held in the core, as many as Gd³⁺ has", "program": "VASP 6.6.1, with our DFT code for the band gap and the permittivities, and pydefect 0.10.1 for the correction", "known_error": "This sort of defect wasn't checked systematically, but donors' levels deeper than 0.1 eV were 0.3 eV from measured ones on average, and anion vacancies' 0.5 eV; any level at which the 4f shell of Gd gains or loses an electron is missing, and so is any charge that needs one."}, "notes": ["Charges from +2 to −2 were calculated, in a supercell of 48 atoms whose images lie 10.2 Å apart. There, at one mean-value k-point, away from Γ, VASP relaxed 15 defect structures with PBEsol, and then, with r²SCAN, the best at each charge that the defect held. A relaxation stops, often at its first step in the second functional, once it is predicted to gain under 4 meV more in the first or 8 meV in the second, and that gain is counted. One that runs out of steps may have up to 50 meV left. The size correction (after Kumagai and Oba) uses a static permittivity of 16.3 to 16.6 by axis.", "The 4f electrons of Gd are held in the core, so any band edge, level or trapping that they would bring is left out.", "An electron that might trap itself beside it wasn't sought. Only the nearest neighbours are listed, so longer bonds may be left out.", "The remaining notes are on the crystal's structure and ground state.", "Dy is calculated as trivalent, with its 4f electrons held in the core, so their moment and levels are left out. Its PAW file is pslibrary's, regenerated with an added f projector that was set by agreement with VASP.", "r²SCAN puts Cu's and Ag's filled d levels too high, so such a compound's gap is typically 0.6 to 1.1 eV too narrow, and can close."], "structure": {"cell": {"a": 10.234, "c": 6.168}, "sites": [["Dy", "6c", 0.1411, 0.3574, 0], ["Cu", "2a", 0, 0, 0.4271], ["Ge", "2b", "1/3", "2/3", 0.5832], ["Se", "2b", "1/3", "2/3", 0.2031], ["Se", "6c", 0.0931, 0.5719, 0.746], ["Se", "6c", 0.107, 0.262, 0.4485]], "relaxed_in": "r²SCAN", "starting_structure": "a measured one from the Crystallography Open Database"}, "values": {"host_band_gap_eV": 2.04, "stable_charges": [0], "transition_levels": []}, "ground_state": {"method": "r²SCAN", "program": "our DFT code", "energy_above_hull_meV_per_atom": 7, "magnetic_order_without_4f_moments": "none"}, "notes_on_the_results": {"notes": ["VASP then ran HSE06 on one of the defect's structures and on the perfect cell, with the atoms held. Those are the states that were stable in r²SCAN or might become so, and the hybrid hasn't tested any other charge. The valence-band top is the perfect cell's highest level, moved by r²SCAN's step from its k-point to the true top, and the gap of 2.0 eV is HSE06's by our DFT code. The 4f electrons of Dy are held in the core, so any band edge, level or trapping that they would bring is left out.", "The defect is neutral at every Fermi level, with no level found in the gap. No positive state was found to be stable in the gap. No negative state was found to be stable in the gap.", "Counting from the valence-band top, the study from r²SCAN's energies, in the same gap, has no level in the gap.", "At a charge of 0, it has 7 Se at 2.85 to 3.20 Å and 1 Cu at 3.20 Å, where Dy had 7 Se at 2.84 to 3.21 Å and 1 Cu at 3.22 Å."]}, "run_times": {"this_property": ["Our DFT code, r²SCAN single point (24 atoms, 36 k-points): 47 s on 4 vCPUs (AMD EPYC).", "Our DFT code, HSE06 single point with band energies (24 atoms, 45 k-points, bands at 2 k-points): 5.0 min on 32 vCPUs (AMD EPYC).", "Our DFT code, r²SCAN single point with band energies (24 atoms, 45 k-points, bands at 4 k-points): 56 s on 4 vCPUs (AMD EPYC).", "Our DFT code, r²SCAN DFPT Γ-point phonons, permittivity and Born charges with their ground state (24 atoms, 45 k-points, 288-point k-mesh for the field's response in a reduced basis): 59 min on 16 vCPUs (AMD EPYC).", "pydefect, finite-size charge corrections, 14 runs: 2 to 4 s each on 4 vCPUs (AMD EPYC), summing to 34 s.", "Its runs, timed or not, include those on the perfect crystal, and the semilocal search for the defect's structures."]}}